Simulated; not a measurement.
{"formula": "Y2Cu3Au", "space_group": "Imm2", "property": "relaxed structure and formation energy", "method": {"name": "r²SCAN", "program": "our DFT code", "known_error": "On alloys and other crystals with few anions or none in our tests, it missed measured formation enthalpies by 0.05 eV per atom and volumes by 1.5% on average. Its competing phases and elements may have used any of our builds. Put on one zero, their energies agreed within 0.13 meV per atom in nine of ten, but about one magnetic run in fifty ended in another state."}, "notes": ["A learned potential took the relaxation's first steps, and DFT finished it. No distortion of lower symmetry was looked for, except any that an order of spins or orbitals brings, so the crystal may be unstable against one.", "The values with spin–orbit coupling rest on a further run, with no atom moved. All the others leave it out. In our tests on six compounds, our DFT code and VASP differed by 0.01 eV per atom on average in the coupling's effect on the formation energy.", "The hull is built from a list of measured and predicted phases of these elements, in the same method. Most of those were relaxed by a learned potential and then loosely by DFT, which in a few left the potential's cell as it was.", "In our tests the cohesive energies of 22 transition metals missed by 0.4 eV per atom on average, and a compound carries its elements' errors in proportion.", "The states at the Fermi level are averaged over about 0.1 eV.", "A label such as Y1 counts that element's sites, in the structure's order.", "The formation energy is relative to hcp Y (ferromagnetic in r²SCAN, unlike the real metal; the moments lower that metal by about 40 meV per Y atom), fcc Cu and fcc Au.", "Our list of phases has no other structure of this formula, so none was compared."], "structure": {"cell": {"a": 3.842, "b": 3.889, "c": 15.692}, "sites": [["Y", "2a", 0, 0, 0], ["Y", "2b", 0, 0.5, 0.2603], ["Cu", "2a", 0, 0, 0.4239], ["Cu", "2a", 0, 0, 0.5759], ["Cu", "2b", 0, 0.5, 0.8401], ["Au", "2b", 0, 0.5, 0.6757]], "relaxed_in": "r²SCAN", "before_relaxation": {"source": "a calculated one from the Alexandria database", "space_group": "Imm2", "cell": {"a": 3.86, "b": 3.903, "c": 15.957}, "sites": [["Y", "2a", 0, 0, 0], ["Y", "2b", 0, 0.5, 0.261], ["Cu", "2a", 0, 0, 0.4247], ["Cu", "2a", 0, 0, 0.5755], ["Cu", "2b", 0, 0.5, 0.8396], ["Au", "2b", 0, 0.5, 0.6765]]}}, "values": {"formation_energy_eV_per_atom": -0.387, "energy_above_hull_meV_per_atom": 78, "cohesive_energy_eV_per_atom": 4.28, "band_gap_eV": 0.0, "states_at_fermi_level_per_eV_per_atom": 0.5, "unenhanced_sommerfeld_coefficient_mJ_per_K2_per_mol_of_atoms": 1.19, "density_g_per_cm3": 8.01, "volume_Å3_per_atom": 19.54, "magnetic_order": "none", "formation_energy_with_spin_orbit_eV_per_atom": -0.399, "band_gap_with_spin_orbit_eV": 0.0, "states_at_fermi_level_with_spin_orbit_per_eV_per_atom": 0.5, "dimensions_of_bonding": 3, "is_polar": true, "nearest_neighbours_Å": {"Cu–Cu": 2.33, "Cu–Au": 2.5, "Y–Cu": 2.98}, "neighbours": {"Y1": "10 Cu (8 at 2.98 and 2 at 3.17 Å) and 2 Au at 3.36 Å", "Y2": "8 Cu (4 at 3.01, 2 at 3.22 and 2 at 3.47 Å) and 4 Au at 3.04 Å", "Cu1": "3 Cu (2 at 2.33 and 1 at 2.38 Å) and 6 Y (4 at 2.98 and 2 at 3.22 Å)", "Cu2": "1 Cu at 2.38 Å, 2 Au at 2.50 Å and 6 Y (4 at 2.98 and 2 at 3.47 Å)", "Cu3": "2 Cu at 2.33 Å (111° apart), 1 Au at 2.58 Å and 6 Y (4 at 3.01 and 2 at 3.17 Å)", "Au": "3 Cu (2 at 2.50 and 1 at 2.58 Å) and 6 Y (4 at 3.04 and 2 at 3.36 Å)"}, "shortest_distances_of_other_pairs_Å": {"Y–Y": 3.84, "Au–Au": 3.84}, "lowest_mixture_of_other_formulas": [{"formula": "YAu", "space_group": "Cmcm", "share_of_atoms": 0.333, "formation_energy_eV_per_atom": -0.957, "structure_is_from": "the Materials Project"}, {"formula": "YCu2", "space_group": "Imma", "share_of_atoms": 0.333, "formation_energy_eV_per_atom": -0.244, "structure_is_from": "the Materials Project"}, {"formula": "YCu5", "space_group": "P6/mmm", "share_of_atoms": 0.333, "formation_energy_eV_per_atom": -0.194, "structure_is_from": "the Materials Project"}], "energy_above_that_mixture_meV_per_atom": 78}, "notes_on_the_results": {"notes": ["No lower state came from starting with parallel or opposed spins."]}, "run_times": {"relaxation_and_ground_state": ["The learned potential PET-MAD, first guess at the structure, which DFT may not use (6 atoms): 20 s on 4 vCPUs (Intel Xeon).", "Our DFT code, r²SCAN single point, 12 runs: from 9 s (6 atoms, 400 k-points, light settings) to 71 s (12 atoms, 160 k-points, spin-polarised, light settings) on 4 vCPUs (Intel Xeon), summing to 5.3 min.", "Our DFT code, r²SCAN single point, 3 runs (12 atoms, 200 k-points, spin-polarised, light settings): 29 to 32 s each on 16 vCPUs (Intel Xeon), summing to 92 s.", "Our DFT code, r²SCAN relaxation (6 atoms, 320 k-points, 6 steps): 45 s on 4 vCPUs (Intel Xeon).", "Our DFT code, r²SCAN single point with band energies (6 atoms, 392 k-points, bands at 296 k-points): 16 s on 16 vCPUs (Intel Xeon).", "Our DFT code, r²SCAN single point with density of states (6 atoms, 243 k-points, 1,944-point k-mesh for the density of states): 28 s on 4 vCPUs (Intel Xeon).", "Our DFT code, r²SCAN+SOC single point with density of states (6 atoms, 243 k-points, 1,944-point k-mesh for the density of states): 50 s on 16 vCPUs (Intel Xeon).", "Together these used 70 vCPU-minutes."]}}